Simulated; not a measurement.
{"formula": "CaRu2O6", "space_group": "Pnma", "property": "dielectric response", "method": {"name": "r²SCAN finite displacements for the vibrations and the Born charges, by forces and Berry phases, and HSE06 perturbation theory for the electronic permittivity, at 0 K, in its magnetic order", "program": "dft", "known_error": "In our tests of this method on magnetic insulators in which HSE06 gave a value, most of them with a U, the electronic permittivity was typically 5% from the measured one (12 crystals, whose mean errors reached 10%), and the static one typically 7% (15, many measured at room temperature, whose mean errors reached 21%), but no tested crystal had a moment on a 4d or 5d metal."}, "notes": ["Perturbation theory here doesn't take r²SCAN with spin, so the electronic permittivity is HSE06's, on the same structure.", "The indices and the reflectance, at normal incidence, hold well below the gap and above the vibrations, and the polarisability is by Clausius and Mossotti's relation. A single permittivity is a mean over directions, and the single index and the reflectance follow from the mean electronic permittivity. The principal indices are listed lowest first, and the birefringence is their spread.", "Tensors have x along a and y in the plane of a and b, and a Born tensor is that of the atom at its site's listed position, with a row for each direction of the field. An element's sites are numbered in the structure's order.", "The listed frequencies are harmonic, at Γ and transverse, with each degenerate set given once. Stability away from Γ wasn't calculated.", "The remaining notes are on the crystal's structure and ground state.", "r²SCAN can choose the wrong magnetic order, or give one to a crystal that really has none."], "caution": "Some of these results are doubtful; see the notes after them.", "structure": {"cell": {"a": 10.782, "b": 7.309, "c": 5.294}, "sites": [["Ca", "4c", 0.0456, 0.25, 0.0452], ["Ru", "8d", 0.1394, 0.501, 0.5589], ["O", "4c", 0.1446, 0.25, 0.4457], ["O", "4c", 0.3744, 0.25, 0.1733], ["O", "8d", 0.0231, 0.5418, 0.2742], ["O", "8d", 0.2177, 0.0627, 0.8676]], "relaxed_in": "r²SCAN", "starting_structure": "a guess, made by putting other elements into another crystal's structure, and relaxing or resizing it with learned potentials"}, "values": {"static_permittivity": 55.5, "electronic_permittivity": 9.9, "ionic_permittivity": 45.6, "refractive_index": 3.15, "principal_refractive_indices": [2.949, 3.071, 3.401], "birefringence": 0.452, "reflectance_below_the_gap": 0.268, "electronic_polarisability_Å3_per_formula_unit": 18.6, "static_permittivity_tensor": [[30.2, 0, 0], [0, 117, 0], [0, 0, 19.8]], "electronic_permittivity_tensor": [[9.43, 0, 0], [0, 11.6, 0], [0, 0, 8.7]], "born_charges_e": [{"site": "Ca", "mean": 2.73, "tensor": [[2.27, 0, -0.43], [0, 2.33, 0], [-0.19, 0, 3.58]]}, {"site": "Ru", "mean": 8.17, "tensor": [[7.99, -0.01, 1.17], [-0.4, 10.95, 2.41], [-0.4, -0.85, 5.57]]}, {"site": "O1", "mean": -3.59, "tensor": [[-1.27, 0, -0.43], [0, -7.97, 0], [-0.36, 0, -1.53]]}, {"site": "O2", "mean": -3.46, "tensor": [[-1.3, 0, -0.41], [0, -7.88, 0], [-0.82, 0, -1.2]]}, {"site": "O3", "mean": -2.92, "tensor": [[-4.57, -0.01, -0.76], [0.26, -1.87, -0.29], [-0.04, 0.14, -2.33]]}, {"site": "O4", "mean": -3.08, "tensor": [[-3.26, 0.11, -1.99], [0.41, -2.33, -0.37], [-2.6, -0.12, -3.66]]}], "infrared_active_frequencies_cm-1": [102, 152, 162, 170, 184, 185, 194, 211, 214, 249, 251, 251, 273, 283, 289, 307, 324, 345, 356, 357, 362, 375, 388, 407, 417, 431, 441, 447, 455, 471, 481, 502, 525, 558, 623, 631, 669, 718, 756], "permittivity_that_each_adds": [0.21, 0.02, 22.7, 0.06, 0.02, 0.09, 0.49, 5.11, 0.0, 0.07, 0.49, 4.01, 0.03, 2.23, 0.06, 0.45, 0.39, 0.0, 0.0, 2.78, 0.27, 0.14, 0.26, 0.02, 0.24, 0.0, 0.51, 0.03, 0.0, 0.4, 1.57, 0.17, 0.11, 1.84, 0.12, 0.0, 0.7, 0.05, 0.0], "other_optical_frequencies_cm-1": [81, 89, 108, 124, 138, 144, 145, 160, 171, 187, 200, 205, 209, 215, 223, 239, 240, 243, 249, 258, 260, 262, 264, 267, 267, 289, 293, 294, 309, 313, 329, 330, 330, 336, 339, 346, 350, 357, 390, 400, 404, 428, 437, 445, 453, 454, 466, 477, 505, 508, 510, 510, 533, 535, 554, 555, 590, 594, 635, 655, 656, 666, 730, 731, 736, 758], "highest_polar_longitudinal_frequency_cm-1": 807}, "ground_state": {"method": "r²SCAN", "program": "dft", "energy_above_hull_meV_per_atom": 0, "magnetic_order": "antiferromagnetic"}, "notes_on_the_results": {"notes": ["Of the 45.6 that the ions add to the mean permittivity, 22.7 comes from the vibration at 162 cm⁻¹ (kinetic energy 47% Ru, 32% O and 21% Ca), 5.11 from that at 211 cm⁻¹ (59% Ca, 30% O and 11% Ru) and 4.01 from that at 251 cm⁻¹ (57% O and 42% Ru). The lowest vibration that adds 0.1 or more is at 102 cm⁻¹ (82% Ru and 17% O), and adds 0.21. The polar vibrations' mean frequency, weighted by what each adds and taken over inverse squares, is 197 cm⁻¹.", "The lowest optical vibration's kinetic energy is 95% Ru, and the highest one's 98% O.", "Where the gap without exact exchange is narrow or closed, as it is here, HSE06's electronic permittivity can be far off.", "Whether it has a gap depends on its magnetic state, since it is a metal in at least one other that was tried.", "The structure's symmetry forbids piezoelectricity.", "For comparison, the crystal was relaxed again and calculated wholly in PBEsol, with a U of 3.5 eV on Ru. Its volume there is 0.9% smaller. Its gap on the k-mesh is then 0.46 eV. That gives a mean electronic permittivity of 14.52 and a static one of 41.3, with the lowest vibration at 90 cm⁻¹. That relaxation, and any run in PBEsol with phonons or Berry phases, count in this record's times, but not in its values.", "The remaining notes are on the crystal's structure and ground state.", "Without a U, the gap in r²SCAN of a compound with moments on an open d shell can be several times too narrow.", "The ground state leaves out spin–orbit coupling, which is strong on Ru, and can change or remove the moments, and with them the order and any gap."]}, "run_times": {"this_property": ["r²SCAN finite-difference Γ-point phonons with their ground state (36 atoms, 96 k-points, spin-polarised): 85 min on 16 vCPUs (Intel Xeon).", "r²SCAN single point with Berry-phase polarisation, 31 runs (36 atoms, 140 k-points, spin-polarised): 47 s to 5.6 min each on 16 vCPUs, summing to 91 min.", "HSE06 single point (36 atoms, 16 k-points, spin-polarised): 4.7 min on 16 vCPUs (Intel Xeon).", "HSE06 DFPT permittivity and Born charges with their ground state (36 atoms, 16 k-points, further k-points of its own for the field's response, spin-polarised): 50 min on 32 vCPUs (Intel Xeon).", "PBEsol+U single point, 6 runs (36 atoms, 36 k-points, spin-polarised): 50 to 80 s each on 4 vCPUs (AMD EPYC), summing to 6.6 min.", "PBEsol+U single point, 2 runs (36 atoms, spin-polarised): 33 s (96 k-points) and 40 s (108 k-points) on 16 vCPUs (AMD EPYC).", "PBEsol+U search for the lowest filling of the orbitals (36 atoms, 8 k-points, spin-polarised, light settings): 36 s on 4 vCPUs (AMD EPYC).", "PBEsol+U relaxation (36 atoms, 48 k-points, spin-polarised, 5 steps): 42 s on 16 vCPUs (Intel Xeon).", "PBEsol+U single point with band energies, 2 runs (36 atoms, 108 k-points, spin-polarised): 41 s (bands at 4 k-points) and 92 s (bands at 84 k-points) on 16 vCPUs (AMD EPYC).", "PBEsol+U DFPT Γ-point phonons, permittivity and Born charges with their ground state (36 atoms, 108 k-points, further k-points of its own for the field's response, spin-polarised): 14 min on 16 vCPUs (AMD EPYC).", "Together these used 80 vCPU-hours."]}}